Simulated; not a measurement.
{"formula": "Zr2TiNi4Sb4", "space_group": "I-42m", "property": "Seebeck coefficient against doping and temperature", "of": {"carriers": "holes"}, "method": {"name": "Boltzmann equation at a constant relaxation time, on r²SCAN's bands with spin–orbit coupling", "program": "The DFT code and BoltzTraP2 26.3.1", "known_error": "In our tests on 18 doped crystals with gaps under 1 eV in r²SCAN, it missed 76 measured coefficients by 24 μV/K in the median, and nine in ten by under 100."}, "notes": ["BoltzTraP2 interpolated the bands from 188 k-points that symmetry leaves distinct, and misses further points near the edges by about 2 meV.", "In an intermetallic compound of a transition metal, HSE06 can make the gap far too wide.", "Each mass is that of one parabolic band with as many holes and the same conductivity or Seebeck coefficient. Those are of the holes alone, and count the undoped crystal's own among them.", "While one sign of carrier conducts, the coefficient depends on how the relaxation time changes with energy, and not on its length. The second set of values has scattering in proportion to the density of states, which in doped crystals missed measurements by more, nearly always falling short, and sometimes had the wrong sign.", "Doping only moves the Fermi level in the static crystal's bands, which is crude at 10²¹ per cm³. Phonon drag and polarons are left out, and whether the crystal can be so doped or so heated isn't calculated."], "caution": "Some of these results are doubtful; see the notes after them.", "structure": {"cell": {"a": 6.006, "c": 11.909}, "sites": [["Zr", "4d", 0, 0.5, 0.25], ["Ti", "2a", 0, 0, 0], ["Ni", "8i", 0.234, 0.234, 0.1254], ["Sb", "4c", 0, 0.5, 0], ["Sb", "4e", 0, 0, 0.2633]], "relaxed_in": "r²SCAN", "starting_structure": "a calculated one from the Open Quantum Materials Database"}, "values": {"net_doping_per_cm3": [1e+18, 1e+19, 1e+20, 1e+21], "seebeck_coefficient_microvolt_per_K": {"300 K": [550, 352, 157, 67], "600 K": [466, 443, 254, 120], "900 K": [-30, 218, 321, 162]}, "seebeck_coefficient_with_scattering_by_density_of_states_microvolt_per_K": {"300 K": [534, 336, 138, -37], "600 K": [457, 388, 191, 7], "900 K": [41, 224, 239, 57]}, "seebeck_coefficient_by_axis_microvolt_per_K": {"a": {"300 K": [550, 351, 156, 54], "600 K": [532, 436, 244, 104], "900 K": [85, 290, 309, 146]}, "c": {"300 K": [878, 691, 547, 189], "600 K": [-246, 670, 504, 244], "900 K": [-350, -130, 442, 257]}}, "conductivity_over_relaxation_time_1e18_per_ohm_m_s": {"300 K": [0.039, 0.39, 3.7, 24], "600 K": [0.04, 0.31, 3.0, 21], "900 K": [0.35, 0.4, 2.2, 17]}, "conductivity_over_relaxation_time_by_axis_1e18_per_ohm_m_s": {"a": {"300 K": [0.058, 0.58, 5.6, 33], "600 K": [0.056, 0.45, 4.3, 27], "900 K": [0.38, 0.5, 2.9, 21]}, "c": {"300 K": [0.00022, 0.0022, 0.032, 6.7], "600 K": [0.01, 0.03, 0.34, 7.4], "900 K": [0.28, 0.21, 0.61, 7.3]}}, "undoped_seebeck_coefficient_microvolt_per_K": {"300 K": 186, "600 K": 15, "900 K": -63}, "undoped_seebeck_coefficient_with_scattering_by_density_of_states_microvolt_per_K": {"300 K": 142, "600 K": 108, "900 K": 14}, "undoped_seebeck_coefficient_by_axis_microvolt_per_K": {"a": {"300 K": 682, "600 K": 232, "900 K": 53}, "c": {"300 K": -1230, "600 K": -615, "900 K": -366}}, "undoped_conductivity_over_relaxation_time_1e18_per_ohm_m_s": {"300 K": 2.2e-05, "600 K": 0.025, "900 K": 0.35}, "undoped_conductivity_over_relaxation_time_by_axis_1e18_per_ohm_m_s": {"a": {"300 K": 2.4e-05, "600 K": 0.028, "900 K": 0.38}, "c": {"300 K": 1.7e-05, "600 K": 0.02, "900 K": 0.29}}, "undoped_carriers_of_each_sign_per_cm3": {"300 K": 330000000000000.0, "600 K": 4.3e+17, "900 K": 7.1e+18}, "fermi_level_below_the_valence_band_top_eV": {"300 K": [-0.11, -0.05, 0.02, 0.18], "600 K": [-0.27, -0.16, -0.03, 0.14], "900 K": [-0.32, -0.27, -0.11, 0.09]}, "conductivity_mass_in_electron_masses": {"300 K": [0.73, 0.73, 0.75, 1.2], "600 K": [0.91, 0.91, 0.95, 1.4], "900 K": [1.3, 1.3, 1.3, 1.7]}, "seebeck_mass_in_electron_masses": {"300 K": [1.6, 1.5, 1.4, 2.3], "600 K": [1.6, 1.6, 1.6, 2.3], "900 K": [1.9, 1.9, 2.0, 2.3]}, "highest_power_factor_over_relaxation_time_1e10_W_per_m_K2_s": {"300 K": 11, "600 K": 30, "900 K": 44}, "doping_at_that_power_factor_per_cm3": {"300 K": 1e+21, "600 K": 1e+21, "900 K": 1e+21}, "seebeck_coefficient_at_that_power_factor_microvolt_per_K": {"300 K": 67, "600 K": 120, "900 K": 162}, "with_a_coefficient_of_at_least_100_microvolt_per_K": {"highest_power_factor_over_relaxation_time_1e10_W_per_m_K2_s": {"300 K": 9.2}, "doping_at_that_power_factor_per_cm3": {"300 K": 9e+19}, "seebeck_coefficient_at_that_power_factor_microvolt_per_K": {"300 K": 169}}, "gap_of_these_bands_eV": 0.63}, "ground_state": {"method": "r²SCAN", "program": "dft", "energy_above_hull_meV_per_atom": 13, "magnetic_order": "none"}, "notes_on_the_results": {"notes": ["The undoped crystal's own electrons and holes change the coefficient by 10 μV/K or more up to 10¹⁸ per cm³ at 600 K and up to 10¹⁹ at 900 K, and the second set's often at heavier doping and lower temperature too. Those values, of which some even have their sign reversed, hang on the gap, and on giving electrons and holes the same relaxation time. HSE06 gives these bands a gap of 0.69 eV.", "The bands have a gap of 0.63 eV, against a gap of 0.65 eV without spin–orbit coupling.", "Within 0.3 eV of their top, the valence bands have maxima at the zone-boundary point k = (0.5, 0.5, 0) (one valley), at Γ (one valley, shared by 2 bands, 0.16 eV lower), at Γ (one valley, 0.22 eV lower) and at the zone-boundary point k = (0.5, 0.5, 0) (2 valleys, 0.28 eV lower). Here k is in the reciprocal axes of the conventional cell. Valleys with a barrier of under 15 meV between them count as one.", "The undoped values hang on the gap, and the coefficient above all on the assumption that electrons and holes have the same relaxation time. At 900 K the two sets disagree even in its sign, so the bands alone don't settle it. At 300 K they hold only for a perfect crystal, since a real one's defects can outnumber so few carriers. At 300 K the coefficient can be tens of μV/K off, since the sums count no state over 18 kT from the Fermi level.", "The values without an axis are for grains of all orientations side by side. It can conduct under 5% as well along c as it does at best, so the coefficient there is of little use, and a few carriers of the other sign can set it.", "The highest power factor is sought among the dopings of 10¹⁷ to 10²¹ per cm³ that give the coefficient the carriers' own sign, and leave the Fermi level within 0.5 eV of the gap. At 300, 600 and 900 K it is still rising at one of those limits. At 300 K its coefficient is under 100 μV/K in size, so the carriers' own conduction of heat would leave a poor thermoelectric.", "The remaining notes are on the crystal's structure and ground state.", "Without spin–orbit coupling, a narrow gap in r²SCAN of a compound of Sb, Te, Hg or Tl can be too wide as well as too narrow."]}, "run_times": {"this_property": ["r²SCAN+SOC single point with band energies, 3 runs (11 atoms, 5×5×5 k-mesh): from 47 s (bands at 27 k-points) to 88 s (bands at 119 k-points) on 16 vCPUs (Intel Xeon), summing to 3.2 min.", "BoltzTraP2, band interpolation and Boltzmann transport (11 atoms, 30 bands, 188 irreducible k-points): 12 s on 4 vCPUs (AMD EPYC).", "BoltzTraP2, band interpolation and search for valleys (11 atoms, 30 bands, 188 irreducible k-points): 3 s on 4 vCPUs (AMD EPYC).", "Together these used 53 vCPU-minutes."]}}